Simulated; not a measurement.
{"formula": "Ba3CeTh2N6", "space_group": "C2/m", "property": "orbital make-up of the electronic states", "method": {"name": "r²SCAN, with Löwdin's projections of the states", "program": "our DFT code", "known_error": "In our tests on 61 crystals, our DFT code and VASP agreed within 0.05 eV on a centre and 1 point on a share nine times in ten, but another choice of orbitals often changes a share by 10 to 60% of itself, and typically moves a centre by 0.1 eV, or by 0.3 for an early metal's d and 0.7 for a metal's p."}, "notes": ["Our DFT code projects the states on free atoms' orbitals, made orthogonal by Löwdin's method, and our own script averages over energy, so counts and shares are approximate.", "A shell's centre is the mean energy of the middle 80% of its filled states, over all its element's atoms, and its marks are the means around their 10% and 90% points. Its count includes its share of the bonds, so a formally empty shell has one too.", "What a shell has below the lowest energy that is counted, as in the 2s bands of N, O and F, is left out, so its count can be short.", "Energies are from the valence-band top, and states are counted down to −12 eV, or −17 for Ba 5p. A shell may have gaps between its marks, so its centre is a mean and needn't be a level. Weight in a distant band can pull a mark far out, and the centre too.", "The shares of the highest filled and the lowest empty state are means over any states that are degenerate with them. Those within 0.3 eV can differ, since a flatter band nearby can outweigh that state.", "In reality the 5f states of Th are much changed by spin–orbit coupling and by correlation, which are left out, so their figures are only a rough guide.", "The rest of the states lies in shells that aren't named, such as most elements' outer s, or in no orbital, as between the atoms. Most metals' empty p shells aren't projected on, so their neighbours' counts and shares take in part of that weight.", "The empty d shell of Ba is projected on for the shares, and not for the counts.", "The d shells of Ba, Ce and Th are wide enough to take in part of the neighbours' states, so their weight in the filled states can be too high.", "The f shell of Th is empty in the free atom, so its count is mixed in from other states, and its weight in the filled states depends much on the projection.", "The remaining notes are on the crystal's structure and ground state.", "The ground state's two gaps alone don't show whether spin–orbit coupling has inverted the bands.", "With spin–orbit coupling a gap in r²SCAN is usually too narrow, unless the bands are inverted, so it needn't be nearer the real one than the gap without."], "caution": "The crystal's structure or ground state is in some doubt; see the notes after the results.", "structure": {"cell": {"a": 6.49, "b": 11.243, "c": 6.774, "beta": 108.59}, "sites": [["Ba", "2a", 0, 0, 0], ["Ba", "4g", 0, 0.3355, 0], ["Ce", "2d", 0, 0.5, 0.5], ["Th", "4h", 0, 0.1669, 0.5], ["N", "4i", 0.2349, 0, 0.6939], ["N", "8j", 0.2293, 0.3351, 0.6942]], "relaxed_in": "r²SCAN", "starting_structure": "a calculated one from the Alexandria database"}, "values": {"filled_shells": {"Ba 5p": {"electrons_per_atom": 5.9, "centre_eV": -12.83, "lower_mark_eV": -13.9, "upper_mark_eV": -11.5}, "Ce 5d": {"electrons_per_atom": 1.8, "centre_eV": -1.91, "lower_mark_eV": -7.0, "upper_mark_eV": -0.8}, "Ce 4f": {"electrons_per_atom": 0.9, "centre_eV": -0.94, "lower_mark_eV": -2.0, "upper_mark_eV": -0.5}, "Th 6d": {"electrons_per_atom": 1.9, "centre_eV": -2.02, "lower_mark_eV": -7.4, "upper_mark_eV": -0.9}, "Th 5f": {"electrons_per_atom": 0.6, "centre_eV": -1.19, "lower_mark_eV": -5.6, "upper_mark_eV": -0.5}, "N 2p": {"electrons_per_atom": 4.2, "centre_eV": -1.42, "lower_mark_eV": -2.5, "upper_mark_eV": -0.5}}, "shares_within_0.3_eV_of_the_valence_band_top_percent": {"N 2p": 77, "Ba 5d": 4, "Th 5f": 3, "Th 6d": 2, "Ce 4f": 2, "Ce 5d": 1, "the rest": 10}, "shares_within_0.3_eV_of_the_conduction_band_bottom_percent": {"Ba 5d": 64, "Th 6d": 16, "Ce 5d": 7, "N 2p": 5, "Ce 4f": 4, "Th 5f": 1, "the rest": 2}, "shares_of_the_highest_filled_state_percent": {"N 2p": 85, "Ce 4f": 2, "Th 5f": 2, "the rest": 11}, "shares_of_the_lowest_empty_state_percent": {"Ba 5d": 69, "Th 6d": 18, "Ce 5d": 9, "N 2p": 2, "the rest": 2}}, "ground_state": {"method": "r²SCAN", "program": "our DFT code", "energy_above_hull_meV_per_atom": 33, "magnetic_order": "none"}, "notes_on_the_results": {"notes": ["The highest energy at which Ba 5p holds most of the states is −12.24 eV, with no empty range between that and the next filled states.", "These states are calculated without spin–orbit coupling, which would split Ba 5p, Ce 4f, Th 5f and Th 6d, and could mix or swap the make-up of the band edges.", "The remaining notes are on the crystal's structure and ground state.", "In r²SCAN, a gap as narrow as this crystal's is often half the real one, or less."]}, "run_times": {"this_property": ["Our DFT code, r²SCAN single point with density of states, 2 runs (12 atoms, 180 k-points, 1,089-point k-mesh for the density of states): 23 to 24 s each on 16 vCPUs (AMD EPYC).", "Of these, the runs added for the analysis of the shells (methods run: r²SCAN) used 6.1 vCPU-minutes.", "Of these, the runs added for the analysis of the band edges (methods run: r²SCAN) used 6.4 vCPU-minutes.", "A calculation may also rest on runs that weren't added for it."]}}